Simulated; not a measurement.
{"formula": "CsTlTiO3", "space_group": "Cmcm", "property": "spin–orbit splittings at the band edges", "method": {"name": "r²SCAN with spin–orbit coupling", "program": "dft", "known_error": "In our tests on 11 semiconductors with no atom heavier than tellurium, r²SCAN's split-off energies were typically 5% under the measured ones (in Carrier and Wei, arXiv:cond-mat/0403409), while its gaps are usually too narrow, and its spin splittings have had only one test against measurement (Sakano et al., arXiv:1205.3005)."}, "notes": ["The bands, and so the gap, were made self-consistent with spin–orbit coupling, with no atom moved.", "The crystal has an inversion, which with time reversal keeps every level twofold, so no band's spins are split.", "Coordinates of k are in the reciprocal axes of the conventional cell.", "The remaining notes are on the crystal's structure and ground state.", "In a wide-gap oxide of Ti, V, Nb, Ta, Mo or W, the gap in r²SCAN is typically 0 to 15% below the measured edge of absorption, by our tests."], "structure": {"cell": {"a": 5.77, "b": 15.424, "c": 5.459}, "sites": [["Cs", "4c", 0, 0.2448, 0.25], ["Tl", "4c", 0, 0.5852, 0.25], ["Ti", "4c", 0, 0.9579, 0.25], ["O", "4c", 0, 0.8452, 0.25], ["O", "8e", 0.2179, 0, 0]], "relaxed_in": "r²SCAN", "starting_structure": "a guess, made by putting other elements into another crystal's structure, and relaxing or resizing it with learned potentials"}, "values": {"r²SCAN_gap_without_the_coupling_eV": 3.19, "r²SCAN_gap_with_the_coupling_eV": 3.14, "valence_top_at": "near k = (0.44, 0, 0.36)", "conduction_bottom_at": "zone-boundary point k = (0, 1, 0)", "valence_spin_splitting_meV": 0, "valence_spin_splitting_coefficient_α_eV_Å": 0, "conduction_spin_splitting_meV": 0, "conduction_spin_splitting_coefficient_α_eV_Å": 0}, "ground_state": {"method": "r²SCAN", "program": "dft", "energy_above_hull_meV_per_atom": 2, "magnetic_order": "none"}, "notes_on_the_results": {"notes": ["Without the coupling, neither edge is a threefold level that lies clear of the other bands, so no split-off energy is given."]}, "run_times": {"this_property": ["r²SCAN+SOC single point with band energies (12 atoms, 36 k-points, with a search for the band edges over many further k-points): 16 s on 16 vCPUs (Intel Xeon)."]}}